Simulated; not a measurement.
{"formula": "NiAlCrO4", "space_group": "P4_122", "property": "orbital make-up of the electronic states", "method": {"name": "r²SCAN+U (U = 2.4 eV on Ni and 1 eV on Cr), with Löwdin's projections of the states", "program": "our DFT code", "known_error": "In our tests on eleven compounds of Cr to Ni, VASP's U, which acts on other orbitals than our DFT code's, gave the d states 1 to 9 points more of the valence edge, in one made the lowest empty state another band's, and moved the d states' centre up by up to 0.4 eV and the anion's p down by up to 0.6 in the five where those were compared, while another choice of orbitals often changes a share by 10 to 60% of itself."}, "notes": ["Our DFT code projects the states on free atoms' orbitals, made orthogonal by Löwdin's method, and our own script averages over energy, so counts and shares are approximate.", "A shell's centre is the mean energy of the middle 80% of its filled states, over all its element's atoms, and its marks are the means around their 10% and 90% points. Its count includes its share of the bonds, so a formally empty shell has one too.", "What a shell has below the lowest energy that is counted, as in the 2s bands of N, O and F, is left out, so its count can be short.", "Energies are from the valence-band top, and states are counted down to −12 eV. A shell may have gaps between its marks, so its centre is a mean and needn't be a level. Weight in a distant band can pull a mark far out, and the centre too.", "The U lowers the filled states of the shell that it acts on and raises the empty ones, so these figures depend on its size.", "The shares of the highest filled and the lowest empty state are means over any states that are degenerate with them. Those within 0.3 eV can differ, since a flatter band nearby can outweigh that state.", "The rest of the states lies in shells that aren't named, such as most elements' outer s, or in no orbital, as between the atoms. Most metals' empty p shells aren't projected on, so their neighbours' counts and shares take in part of that weight.", "The remaining notes are on the crystal's structure and ground state.", "In our tests on oxides, the gap in r²SCAN with a U missed measured ones by 0.5 eV on average, and was about as often too wide as too narrow.", "r²SCAN+U can choose the wrong magnetic order, or give one to a crystal that really has none."], "caution": "The crystal's structure or ground state is in some doubt; see the notes after the results.", "values": {"filled_shells": {"Ni 3d": {"electrons_per_atom": 8.2, "centre_eV": -2.62, "lower_mark_eV": -5.4, "upper_mark_eV": -0.9}, "Al 3p": {"electrons_per_atom": 0.7, "centre_eV": -4.58, "lower_mark_eV": -6.2, "upper_mark_eV": -1.4}, "Cr 3d": {"electrons_per_atom": 4.1, "centre_eV": -2.14, "lower_mark_eV": -5.5, "upper_mark_eV": -0.2}, "O 2p": {"electrons_per_atom": 5.2, "centre_eV": -3.57, "lower_mark_eV": -5.9, "upper_mark_eV": -1.0}}, "shares_within_0.3_eV_of_the_valence_band_top_percent": {"Cr 3d": 45, "O 2p": 42, "Ni 3d": 9, "Al 3p": 1, "the rest": 3}, "shares_within_0.3_eV_of_the_conduction_band_bottom_percent": {"Cr 3d": 60, "O 2p": 16, "Ni 3d": 11, "Al 3p": 3, "the rest": 10}, "shares_of_the_highest_filled_state_percent": {"O 2p": 48, "Cr 3d": 39, "Ni 3d": 10, "the rest": 2}, "shares_of_the_lowest_empty_state_percent": {"Cr 3d": 50, "Ni 3d": 23, "O 2p": 9, "Al 3p": 5, "the rest": 14}}, "structure": {"cell": {"a": 5.78, "c": 8.155}, "sites": [["Ni", "4a", 0, 0.2463, 0], ["Al", "4c", 0.2511, 0.2511, 0.375], ["Cr", "4b", 0.5, 0.2475, 0], ["O", "8d", 0.0047, 0.2588, 0.7469], ["O", "8d", 0.258, 0.4971, 0.9945]], "relaxed_in": "r²SCAN+U (U = 2.4 eV on Ni and 1 eV on Cr)", "starting_structure": "a calculated one from the Open Quantum Materials Database"}, "ground_state": {"method": "r²SCAN+U", "program": "our DFT code", "energy_above_hull_meV_per_atom": 0, "magnetic_order": "antiferromagnetic"}, "notes_on_the_results": {"notes": ["The remaining notes are on the crystal's structure and ground state.", "In rougher runs, whose k-points may differ, another magnetic order has nearly the lowest one's energy, and a gap in r²SCAN+U that is about 0.3 eV narrower."]}, "run_times": {"this_property": ["Our DFT code, r²SCAN+U single point with density of states (56 atoms, 3×3×3 k-mesh, 7×7×7 k-mesh for the density of states, spin-polarised): 4.4 min on 16 vCPUs (AMD EPYC)."]}}